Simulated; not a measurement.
{"formula": "Ga2AlAsTe3", "space_group": "Cm", "property": "lattice thermal conductivity", "of": {"temperature_K": 300}, "method": {"name": "the phonons' Boltzmann equation with three-phonon, four-phonon and isotope scattering, and wave-like tunnelling between branches, on forces from r²SCAN+rVV10", "program": "The DFT code, phono3py 4.13 and FourPhonon 1.3, with our own scripts for the force constants", "known_error": "In our test of r²SCAN near 300 K on 44 crystals that are bonded in three dimensions, it lay typically 13% above single crystals' measured values and 50% above polycrystals', and one in ten was off by a factor of 2."}, "notes": ["Ga and Al are ordered here on sites with like surroundings, over which a real sample may mix them at random. The conductivity is the ordered model's. Scattering by disorder is left out, so the disordered alloy's may be several times lower, above all where it mixes unlike masses.", "The conductivity is a mean over directions, for the perfect lattice as it is at 0 K, whether or not that survives to this temperature.", "The force constants were fitted to the forces in 206 randomly displaced supercells, with Born charges found by perturbation theory with r²SCAN.", "The strongest bonds set the cubic forces' share, which says little of a loosely held atom.", "The carriers' medians are weighted by the heat that each mode carries, and that of the free path needn't be the product of the other two. These medians follow whichever modes still carry the heat, so more scattering can raise them.", "The carriers' speed along a direction is only its part that way, and the figures that name no direction are of the mean.", "Branches are counted from the lowest at each wavevector.", "The phonons' mesh has 1,530 wavevectors, and a listed mode's share of the heat is that of all its equivalent wavevectors together. The modes nearest Γ also stand for the longer waves that the mesh misses, so their shares, and those of the lowest frequencies, depend on the mesh.", "The grains' walls are taken to scatter every phonon. The values by axis within one grain include tunnelling.", "An element's sites are numbered in the order in which the structure lists them.", "Wavevectors q are in the reciprocal axes of the conventional cell.", "The values leave out spin–orbit coupling."], "caution": "The crystal's structure or ground state is in some doubt; see the notes after the results.", "structure": {"cell": {"a": 13.682, "b": 4.105, "c": 7.17, "beta": 99.07}, "sites": [["Ga", "2a", 0, 0, 0], ["Ga", "2a", 0.2523, 0, 0.7583], ["Al", "2a", 0.4989, 0, 0.5317], ["As", "2a", 0.0681, 0, 0.7024], ["Te", "2a", 0.311, 0, 0.4396], ["Te", "2a", 0.5772, 0, 0.2088], ["Te", "2a", 0.8075, 0, 0.9878]], "relaxed_in": "r²SCAN+rVV10", "starting_structure": "a calculated one, made by putting other elements into a structure from the Materials Project or the Crystallography Open Database and relaxing it with the learned potential PET-OMat"}, "values": {"conductivity_W_per_m_K": 5.9, "conductivity_by_axis_W_per_m_K": {"a": 4.7, "b": 8.6, "c": 4.4}, "principal_conductivities_W_per_m_K": [3.9, 5.1, 8.6], "isotopically_pure_conductivity_W_per_m_K": 6.0, "conductivity_in_100_nm_grains_W_per_m_K": 3.7, "conductivity_by_axis_within_one_100_nm_grain_W_per_m_K": {"a": 2.7, "b": 5.9, "c": 2.6}, "frequency_below_which_heat_is_carried_in_100_nm_grains_cm-1": {"50%": 55, "90%": 100}, "percent_of_heat_by_the_lowest_three_branches_in_100_nm_grains": 52, "lattice_thermal_diffusivity_mm2_per_s": 4.3, "isochoric_heat_capacity_MJ_per_m3_K": 1.37, "heat_carriers": {"median_free_path_nm": 38, "median_speed_km_per_s": 1.6, "median_lifetime_ps": 25, "percent_of_heat_capacity_that_carries_half_the_heat": 3.2}, "heat_carriers_along_the_best_direction": {"median_speed_km_per_s": 1.4, "median_lifetime_ps": 20, "percent_of_heat_capacity_that_carries_half_the_heat": 3.5}, "heat_carriers_along_the_worst_direction": {"median_speed_km_per_s": 1.1, "median_lifetime_ps": 32, "percent_of_heat_capacity_that_carries_half_the_heat": 0.82}, "frequency_below_which_heat_is_carried_cm-1": {"50%": 45, "90%": 90}, "percent_of_heat_by_frequency_cm-1": {"0 to 20": 15, "20 to 40": 27, "40 to 60": 28, "60 to 80": 15, "80 to 100": 8, "100 to 120": 1, "120 to 140": 1, "over 140": 4}, "percent_of_heat_by_branch": {"1": 24, "2": 25, "3": 15, "4": 8, "5": 6, "6": 6, "7 to 21": 16}, "modes_that_carry_the_most_heat": [{"branch": 3, "at": "q = (1/5, 0, 0)", "equivalent_wavevectors": 2, "frequency_cm-1": 21, "speed_km_per_s": 4.2, "lifetime_ps": 76, "percent_of_heat": 1.1}, {"branch": 1, "at": "q = (1/5, 0, 0)", "equivalent_wavevectors": 2, "frequency_cm-1": 9, "speed_km_per_s": 2.0, "lifetime_ps": 320, "percent_of_heat": 1.1}, {"branch": 3, "at": "q = (0, 1/17, 0)", "equivalent_wavevectors": 2, "frequency_cm-1": 20, "speed_km_per_s": 3.9, "lifetime_ps": 90, "percent_of_heat": 1.1}, {"branch": 3, "at": "q = (0, 0, 1/9)", "equivalent_wavevectors": 2, "frequency_cm-1": 20, "speed_km_per_s": 3.9, "lifetime_ps": 79, "percent_of_heat": 1.1}, {"branch": 3, "at": "q = (1/5, 1/17, 0)", "equivalent_wavevectors": 4, "frequency_cm-1": 25, "speed_km_per_s": 3.4, "lifetime_ps": 63, "percent_of_heat": 1.1}, {"branch": 2, "at": "q = (1/5, 1/17, 0)", "equivalent_wavevectors": 4, "frequency_cm-1": 19, "speed_km_per_s": 2.6, "lifetime_ps": 99, "percent_of_heat": 1.0}, {"branch": 1, "at": "q = (0, 1/17, 0)", "equivalent_wavevectors": 2, "frequency_cm-1": 8, "speed_km_per_s": 1.6, "lifetime_ps": 440, "percent_of_heat": 1.0}, {"branch": 2, "at": "q = (0, 1/17, 1/9)", "equivalent_wavevectors": 4, "frequency_cm-1": 17, "speed_km_per_s": 2.6, "lifetime_ps": 89, "percent_of_heat": 1.0}], "heat_capacity_weighted_anharmonic_linewidth_percent_of_frequency": 0.8, "cubic_forces_at_classical_thermal_displacements_percent_of_harmonic": 18, "four_phonon_percent_of_heat_carrying_phonons_scattering": 12, "tunnelling_percent_of_conductivity": 0}, "ground_state": {"method": "r²SCAN+rVV10", "program": "dft", "energy_above_hull_meV_per_atom": 23, "magnetic_order": "none"}, "notes_on_the_results": {"notes": ["The direction of the lowest principal value lies 32° from the normal to a and b.", "The conductivity would be 18% higher without four-phonon scattering, and 4% lower in the relaxation-time approximation.", "Our own correction for the longest sound waves, which phono3py's mesh samples poorly, gives 8% of the conductivity.", "By the fitted force constants, the lowest optical mode at Γ is 36 cm⁻¹, moving the atoms mostly along b, with 84% of its kinetic energy on Te (73% on Te1 and 11% on Te2); and the lowest mode of the waves that double the cell, at q = (1, 0, 1/2), is 32 cm⁻¹, moving the atoms mostly along b, with 97% of its kinetic energy on Te (94% on Te1). Under 40 cm⁻¹ the fit can be off by tens of cm⁻¹, and can hide a weak instability. A mode can be low because its atoms are heavy, so these shares needn't show which atom is held most loosely.", "A separate calculation of its harmonic spectrum, by frozen waves, found no imaginary mode at its own wavevectors.", "The remaining notes are on the crystal's structure and ground state.", "In r²SCAN+rVV10, a gap as narrow as this crystal's is often half the real one, or less."]}, "run_times": {"this_property": ["Drawing of randomly displaced supercells: 1 s on 4 vCPUs (AMD EPYC).", "r²SCAN+rVV10 single point, 210 runs: from 9 s (21 atoms, 3×3×3 k-mesh) to 56 s (35 atoms, 4×4×4 k-mesh) on 16 vCPUs, summing to 72 min.", "r²SCAN DFPT permittivity and Born charges with their ground state (7 atoms, 192 k-points, further k-points of its own for the field's response): 2.4 min on 16 vCPUs (AMD EPYC).", "phono3py and FourPhonon, phonon Boltzmann transport with three-phonon scattering and randomly sampled four-phonon processes, after a fit of force constants to given forces (7 atoms, 1,530 three-phonon q-points): 19 min on 16 vCPUs (AMD EPYC).", "Together these used 25 vCPU-hours."]}}